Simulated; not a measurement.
{"formula": "Hf4AuAlC2", "space_group": "P-6m2", "property": "Mössbauer parameters", "of": {"nucleus": "197Au"}, "method": {"name": "r²SCAN", "program": "dft", "known_error": "Those of linear gold(I) were 11 to 38% too small, and those of square-planar gold(III) up to 1.9 mm/s off, most of all where the measured one is near zero."}, "notes": ["Spin–orbit coupling is left out, which can move the gradients at and beside Hf and Au. In our tests it moved some heavy elements' by next to nothing, and Bi's in Bi₂Se₃ by over half.", "The line was fitted to shifts from −1.47 to +2.45 mm/s, so one outside that range may be further off."], "values": {"sites": {"Au": {"isomer_shift_mm_per_s": null, "quadrupole_splitting_mm_per_s": -4.37, "Vzz_1e21_V_per_m2": -41.2, "asymmetry": 0, "Vzz_axis": "along c"}}}, "structure": {"cell": {"a": 3.27, "c": 14.208}, "sites": [["Hf", "2g", 0, 0, 0.3365], ["Hf", "2h", "1/3", "2/3", 0.1581], ["Au", "1a", 0, 0, 0], ["Al", "1d", "1/3", "2/3", 0.5], ["C", "2i", "2/3", "1/3", 0.2482]], "relaxed_in": "r²SCAN", "starting_structure": "a calculated one from the Open Quantum Materials Database"}, "ground_state": {"method": "r²SCAN", "program": "dft", "energy_above_hull_meV_per_atom": 65, "magnetic_order": "none"}, "notes_on_the_results": {"notes": ["The parameters are for atoms at rest. Velocities are for the γ ray of 77.3 keV. The splitting has the sign of eQVzz, for the ground level's tabulated quadrupole moment Q of +547 mb (Stone, IAEA, INDC(NDS)-0833, 2021).", "At Au the isomer shift comes out as +5.78 mm/s.", "By Löwdin's projections in the DFT code, Au's d orbitals hold 9.56 electrons, and dxy + dx²−y² − (dxz + dyz)/2 − dz² is +0.09, with z along the axis of Vzz. These counts move charge from anions to cations, so they compare only between sites with like neighbours, and to about 0.03 electron. A positive imbalance makes Vzz more positive, but uneven p orbitals, which aren't counted, often outweigh it.", "The isomer shift is against a source in Pt, from the density at the nucleus by a straight line that is fitted to the measured shifts of 12 sites. It misses those by nearly a fifth of their range, so the shift isn't given as a value."]}, "run_times": {"this_property": ["r²SCAN single point with electric field gradients (8 atoms, 3,750 k-points): 82 s on 4 vCPUs (Intel Xeon).", "r²SCAN single point with electric field gradients on a coarser k-mesh as a check (8 atoms, 1,805 k-points): 86 s on 4 vCPUs (Intel Xeon).", "r²SCAN single point (8 atoms, 900 k-points): 43 s on 4 vCPUs (AMD EPYC).", "Together these used 14 vCPU-minutes."]}}